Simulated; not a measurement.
{"formula": "AsTe2", "space_group": "Pnma", "property": "plasma frequency and Fermi velocity", "method": {"name": "r²SCAN+rVV10", "program": "The DFT code and BoltzTraP2 26.3.1", "known_error": "In our tests on 28 metals, its plasma frequencies missed the measured ones by 13% in the median and were mostly too high, most of all in the magnets Fe and FeSn, at 1.7 and 2.6 times the measured."}, "notes": ["BoltzTraP2 interpolated the bands from 1848 irreducible k-points. The sums over the Fermi surface are at 300 K, without spin–orbit coupling. The plasma frequency is Drude's, unscreened. All electrons are taken to have one mean free path λ, which isn't calculated. Correlations that make electrons heavier are left out."], "structure": {"cell": {"a": 8.351, "b": 4.165, "c": 10.046}, "sites": [["As", "4c", 0.1619, 0.25, 0.0888], ["Te", "4c", 0.0625, 0.25, 0.8439], ["Te", "4c", 0.127, 0.25, 0.462]], "relaxed_in": "r²SCAN+rVV10", "starting_structure": "a calculated one from the Alexandria database"}, "values": {"plasma_frequency_eV": 5.86, "rms_fermi_velocity_1e5_m_per_s": 11.4, "resistivity_times_mean_free_path_1e-16_ohm_m2": 16.7, "lowest_plasma_frequency_eV": 0.83, "highest_plasma_frequency_eV": 7.28, "resistivity_times_mean_free_path_along_best_axis_1e-16_ohm_m2": 11.1, "resistivity_times_mean_free_path_along_worst_axis_1e-16_ohm_m2": 591}, "ground_state": {"method": "r²SCAN+rVV10", "program": "dft", "energy_above_hull_meV_per_atom": 95, "magnetic_order": "none"}, "notes_on_the_results": {"notes": ["The plasma frequency is 7.28 eV along a, 7.03 along b and 0.83 along c, with a root mean square of 5.86. On their own k-mesh, these sums have 0.30 states per eV and atom at the Fermi level.", "The resistivity times λ is 11.1 × 10⁻¹⁶ Ω m² along a, 11.4 along b and 591 along c, with a harmonic mean of 16.7.", "The remaining notes are on the crystal's structure and ground state.", "Another structure of this formula, one built by analogy with a form of AsS₂, in space group P2_1, whose strongest bonds, judged by their lengths, form chains, lies 47 meV per atom below the crystal."]}, "run_times": {"this_property": ["r²SCAN+rVV10 single point with band energies, 10 runs (12 atoms, 126 k-points): from 18 s (bands at 117 k-points) to 91 s (bands at 690 k-points) on 16 vCPUs, summing to 7.7 min.", "BoltzTraP2, band interpolation and Boltzmann transport, 5 runs (12 atoms, 6 bands): from 5 s (117 irreducible k-points) to 21 s (1,848 irreducible k-points) on 4 vCPUs (AMD EPYC), summing to 43 s.", "Together these used 2.1 vCPU-hours."]}}